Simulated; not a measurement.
{"material": "A free film of polar orthorhombic (Pca2₁) ZrO2 with (100) faces, 6 layers of cations thick, at its crystal's own lattice, with 1 × (3 O replaced by 2 N) on each face of the cell", "series": ["A free film of polar orthorhombic (Pca2₁) ZrO2 with (100) faces, 6 layers of cations thick, at its crystal's own lattice, with both faces ended alike. What changes is the ending.", "A free film of a compound in the phase polar orthorhombic (Pca2₁) with (100) faces, 6 layers of cations thick, at its crystal's own lattice, with 1 × (3 O replaced by 2 N) on each face of the cell. What changes is the compound.", "A free film of ZrO2 with faces that come from the fluorite cube's {100}, 6 layers of cations thick, at its crystal's own lattice, with 1 × (3 O replaced by 2 N) on each face of the cell. What changes is the phase and its face."], "method": "Plane-wave PAW DFT in VASP 6.6.1, with static nuclei and a 600 eV cutoff, on a neutral periodic film of Zr12O18N4 with 14 Å of vacuum and a dipole correction. It was cut from the crystal's r²SCAN+rVV10 structure (indexed on a cell of 5.273, 5.062 and 5.085 Å at 90.0°, 90.0° and 90.0°), with a face of 5.062 × 5.085 Å at 90.0°. Energies are on a 2×2 k-mesh that is shifted off Γ. Levels are on a 2×2 one with Γ, which can miss a band's edge, and so are HSE06's energies, as differences from r²SCAN+rVV10's. One-shot HSE06 is HSE06's energy and levels on r²SCAN+rVV10's orbitals, without self-consistency. There is no vibrational energy, substrate or electrode. The learned potential PET-MAD, with an electrostatic term of ours, relaxed 500 arrangements of a face on 1 cut of the crystal, with the inside held, and then 48 whole films. It also relaxed 3 starts made from the forms that like films take at another thickness or strain, in a smaller cell or in a like compound. This film comes from such a start. With steps from PET-MAD, r²SCAN+rVV10 relaxed 8 structures, and this is the lowest that keeps the phase. The others ended +0.59, +1.18, +1.30, +1.32, +1.42, +1.42 and +1.59 eV from it. No larger cell was searched, and no other phase unless this film or a like one fell into it. Every atom was free, with no symmetry. The other functionals' values are single points on that structure and on its crystal's. By our own marks, a film keeps its phase if at most a twentieth of its middle layers' bonds break, as few are new, and as vectors they lie within 0.35 Å of the crystal's on average. A bond that moves by over 1.2 Å counts as broken.", "known_errors": ["We have no measured energy for this sort of ending.", "The crystals' ionisation energies in HSE06, one-shot or self-consistent, against 9 from photoemission on oxides and GaN: 7% off on average (our mark is 10%), and 3 are too large in size; the changes between them are 71% off (mark 50%), and 24 of 27 go the right way. This missed our marks.", "A search with twice the effort, from another seed, found a lower form, by over 0.02 J/m², in 3 of 34 films with an ending or moved ions that keep their phase. The largest gain was 0.09 J/m², or 8% of their mean surface energy.", "The records give the forms so found, but a film with no such start may have missed as much.", "In PBEsol, Quantum ESPRESSO's energies for each area differ from VASP's by 1.1% on average, in 82 of our bare films.", "On average over the 319 of our bare ZrO2 films that had both, one-shot HSE06 differs from self-consistent HSE06 by 0.2% in the energy for each area, +0.05 eV (+0.6%) in the ionisation energy and +0.12 eV (+2.4%) in the gap."], "doubts": ["Some of these results are doubtful; see the notes after them."], "thickness_at_the_crystal's_density_nm": 1.58, "r²SCAN+rVV10_phase": "Of the 42 bonds that its middle has as cut, it has broken 0, and it has made 0 new. As vectors they lie 0.13 Å from the crystal's. The coordination there is 6.8. So it keeps its phase.", "energies": {"about": "The film's energy over that of its crystal and the gases, for the area of its two faces, so it's their mean. The cell takes up 4 NH3 and gives off 6 H2O, as free molecules at 0 K.", "surface_energy_J_per_m2": {"r²SCAN+rVV10": 5.143, "r²SCAN": 4.835, "PBEsol": 4.416, "LDA": 4.924, "one-shot HSE06": 4.409, "HSE06": 4.413, "spread_as_percent_of_the_main_value": 14}, "the_compound's_usual_phase": "monoclinic (P2₁/c)", "the_film's_energy_over_that_phase's_crystal_and_the_gases_meV_per_cation": {"r²SCAN+rVV10": 1411.8, "r²SCAN": 1344.6, "PBEsol": 1234.8, "LDA": 1358.5, "one-shot HSE06": 1242.9, "HSE06": 1244.3}, "its_own_crystal's_part_of_that_meV_per_cation": {"r²SCAN+rVV10": 34.8, "r²SCAN": 50.0, "PBEsol": 52.3, "LDA": 40.1, "one-shot HSE06": 62.4, "HSE06": 62.7}, "coverage": "3.89 × (3 O replaced by 2 N) per nm²", "energy_of_the_change_from_the_bare_film_eV": {"for": "each (3 O replaced by 2 N)", "r²SCAN+rVV10": 5.426, "r²SCAN": 5.35, "PBEsol": 4.755, "LDA": 5.12, "one-shot HSE06": 4.878, "HSE06": 4.883, "methods_agree_on_the_sign": "yes"}}, "r²SCAN+rVV10_stress": {"about": "The film's stress beyond its crystal's, as the mean of its two faces. It's positive where a face would shrink, and x is along the cell's first axis.", "surface_stress_N_per_m": {"xx": -2.69, "yy": -1.6, "xy": 4.55}}, "r²SCAN+rVV10_polarisation": {"cations'_mean_shift_against_the_anions_along_x_y_and_the_normal_A": {"in_the_crystal": [0.0, -0.289, 0.0], "in_the_film's_middle": [0.005, -0.275, 0.0]}, "about_that_shift": "The film's is the crystal's, plus the mean change in each middle cation's offset from the centre of the 8 anions that are its nearest in the unstrained crystal.", "that_shift_in_the_middle_along_the_crystal's_as_percent_of_it": 95}, "levels_eV": {"the_top's_vacuum_over_the_bottom's": {"r²SCAN+rVV10": 0.0, "r²SCAN": 0.0, "PBEsol": 0.0, "LDA": 0.0, "HSE06": 0.0}, "about_the_edges": "Against the vacuum beside each face. The film's own edges are its last filled and first empty levels, wherever in the film they lie. The crystal's edges are those of the bulk, placed by the mean potential at the middle layers' cations, so they leave out surface states and confinement.", "the_film's_own_edges": {"r²SCAN+rVV10": {"top": {"ionisation_energy": 6.86, "electron_affinity": 3.7}, "bottom": {"ionisation_energy": 6.86, "electron_affinity": 3.7}, "gap": 3.16}, "one-shot HSE06": {"top": {"ionisation_energy": 7.46, "electron_affinity": 3.3}, "bottom": {"ionisation_energy": 7.46, "electron_affinity": 3.3}, "gap": 4.16}, "HSE06": {"top": {"ionisation_energy": 7.47, "electron_affinity": 3.37}, "bottom": {"ionisation_energy": 7.46, "electron_affinity": 3.37}, "gap": 4.1}}, "the_crystal's_edges": {"r²SCAN+rVV10": {"top": {"ionisation_energy": 8.0, "electron_affinity": 3.62}, "bottom": {"ionisation_energy": 8.0, "electron_affinity": 3.62}, "gap": 4.38}, "one-shot HSE06": {"top": {"ionisation_energy": 8.75, "electron_affinity": 3.14}, "bottom": {"ionisation_energy": 8.74, "electron_affinity": 3.14}, "gap": 5.61}, "HSE06": {"top": {"ionisation_energy": 8.76, "electron_affinity": 3.25}, "bottom": {"ionisation_energy": 8.76, "electron_affinity": 3.25}, "gap": 5.51}}, "change_in_the_crystal's_ionisation_energy_from_the_bare_film_as_the_faces'_mean": {"r²SCAN+rVV10": 0.22, "one-shot HSE06": 0.22, "HSE06": 0.22, "methods_agree_on_the_sign": "yes"}}, "r²SCAN+rVV10_structure": {"about": "Coordinations are Hoppe's effective ones, with their weighted bond lengths. An anion's charge is Bader's, with its hydrogens'. A face's anions are those down to 1.2 Å under its outer layer of cations.", "space_group_within_0.05_A": "Pc", "its_cut_leaves_two_like_faces": true, "the_crystal": {"coordination": 6.8, "bond_A": 2.148, "bader_charge_e": 2.68, "anions": ["4 O on 3 cations at 2.12 Å, -1.33 e", "4 O on 4 cations at 2.19 Å, -1.35 e"]}, "layers_of_cations_from_the_top": {"coordination": [4.9, 6.0, 6.8, 6.8, 6.0, 4.9], "bond_A": [2.085, 2.138, 2.146, 2.146, 2.138, 2.085], "bader_charge_e": [2.47, 2.58, 2.68, 2.68, 2.58, 2.47]}, "spacings_between_them_A": [2.486, 2.605, 2.642, 2.606, 2.486], "their_changes_from_the_crystal's_percent": [-5.7, -1.2, 0.2, -1.2, -5.7], "each_face's_anions_and_any_foreign_ones_inside": {"top": ["2 N on 4 cations at 2.19 Å, -1.72 e", "2 O on 2 cations at 2.02 Å, -1.29 e"], "bottom": ["2 N on 4 cations at 2.19 Å, -1.72 e", "2 O on 2 cations at 2.02 Å, -1.29 e"]}, "cell_A": [[5.062, 0.0, 0.0], [0.0, 5.085, 0.0], [0.0, 0.0, 29.2]], "fractional_positions": {"O": "0.5039 0.5105 0.7596; 0.0080 0.0178 0.7389; 0.5103 0.5189 0.6729; 0.0695 0.0742 0.6150; 0.5150 0.4770 0.5896; 0.5309 0.9769 0.5852; 0.0291 0.5642 0.5757; 0.9200 0.0762 0.5206; 0.4411 0.4699 0.5031; 0.4411 0.9699 0.4969; 0.9200 0.5762 0.4794; 0.0292 0.0642 0.4243; 0.5306 0.4767 0.4148; 0.5149 0.9769 0.4104; 0.0692 0.5742 0.3850; 0.5095 0.0184 0.3270; 0.0067 0.5179 0.2611; 0.5023 0.0105 0.2404", "Zr": "0.7393 0.7415 0.7204; 0.2789 0.2869 0.7188; 0.7340 0.2570 0.6368; 0.2682 0.7313 0.6322; 0.2531 0.2198 0.5515; 0.7157 0.7181 0.5389; 0.7156 0.2181 0.4610; 0.2530 0.7198 0.4485; 0.2678 0.2311 0.3678; 0.7334 0.7566 0.3632; 0.2779 0.7867 0.2812; 0.7383 0.2412 0.2796", "N": "0.5164 0.0131 0.6809; 0.0065 0.5215 0.6789; 0.0057 0.0215 0.3211; 0.5155 0.5127 0.3191"}}, "notes_on_the_results": {"doubts": ["The bare film that its change counts from is only metastable, 0.03 J/m² over one that has left the phase, in r²SCAN+rVV10."]}, "run_times": ["a crystal's r²SCAN+rVV10 relaxation in VASP, with steps from PET-MAD, 10 runs (12 to 24 atoms): 274 to 1,537 s each on 16 vCPUs (AMD EPYC, Intel Xeon).", "a search of the faces with the learned potential PET-MAD, 5 runs (34 to 36 atoms): 113 to 219 s each on 16 vCPUs (AMD EPYC, Intel Xeon).", "a film's r²SCAN+rVV10 relaxation in VASP, with steps from PET-MAD, 10 runs (34 to 36 atoms): 494 to 1,897 s each on 16 vCPUs (AMD EPYC, Intel Xeon).", "relaxations with the learned potential PET-MAD, 4 runs (34 to 36 atoms): 25 to 49 s each on 8 vCPUs (AMD EPYC, Intel Xeon).", "a film's single points in VASP, in r²SCAN+rVV10, r²SCAN, PBEsol and the LDA, with Bader's charges by critic2, 2 runs (34 to 36 atoms): 513 to 568 s each on 16 vCPUs (Intel Xeon).", "a film's one-shot HSE06 single point in VASP, after one in r²SCAN+rVV10, 2 runs (34 to 36 atoms): 331 to 363 s each on 16 vCPUs (AMD EPYC).", "a film's HSE06 single point in VASP, after one in r²SCAN+rVV10, 2 runs (34 to 36 atoms): 2,186 to 2,403 s each on 32 vCPUs (AMD EPYC, Intel Xeon).", "a crystal's single points in VASP, in r²SCAN+rVV10, r²SCAN, PBEsol and the LDA, with Bader's charges by critic2 (12 atoms): 202 s on 8 vCPUs (AMD EPYC).", "a crystal's one-shot HSE06 single point in VASP, after one in r²SCAN+rVV10, 3 runs (12 atoms): 118 to 197 s each on 8 vCPUs (AMD EPYC).", "a crystal's HSE06 single point in VASP, after one in r²SCAN+rVV10 (12 atoms): 620 s on 16 vCPUs (AMD EPYC).", "a crystal's single points in VASP, in r²SCAN+rVV10, r²SCAN, PBEsol and the LDA, with Bader's charges by critic2, 2 runs (12 atoms): 179 to 240 s each on 16 vCPUs (AMD EPYC).", "a crystal's HSE06 single point in VASP, after one in r²SCAN+rVV10, 2 runs (12 atoms): 1,148 to 1,197 s each on 32 vCPUs (AMD EPYC).", "a crystal's r²SCAN+rVV10 relaxation in VASP, with steps from PET-MAD, 2 runs (12 atoms): 330 to 446 s each on 8 vCPUs (Intel Xeon).", "a molecule's r²SCAN+rVV10 relaxation in VASP, and its single points in the other functionals, 2 runs (3 to 4 atoms): 344 to 457 s each on 16 vCPUs (AMD EPYC, Intel Xeon)."]}